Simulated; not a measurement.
{"formula": "Rb3RuO3", "space_group": "Cmcm", "property": "magnetic ground state among collinear orders", "method": {"name": "r²SCAN", "program": "dft", "known_error": "On insulators without a U in our tests, it told rightly whether a magnet has a net moment or is an antiferromagnet in 124 of 135, missed measured ordered moments by 0.4 μB on average, and gave an order to 9 of 22 that really have none. Its competing phases and elements may have used any of our builds. Put on one zero, their energies agreed within 0.13 meV per atom in nine of ten, but about one magnetic run in fifty ended in another state."}, "notes": ["The moments are spins alone, and a site's is that within a sphere whose radius is about 0.4 of its atom's shortest bond. That holds only a third to three quarters of a 4d or 5d ion's spin.", "A label such as O2 counts that element's sites, in the structure's order."], "caution": "Some of these results are doubtful; see the notes after them.", "structure": {"cell": {"a": 9.418, "b": 11.452, "c": 5.821}, "sites": [["Rb", "4c", 0, 0.1086, 0.25], ["Rb", "8g", 0.2018, 0.3856, 0.25], ["Ru", "4c", 0, 0.7007, 0.25], ["O", "4c", 0, 0.8644, 0.25], ["O", "8g", 0.176, 0.6376, 0.25]], "relaxed_in": "r²SCAN", "starting_structure": "a calculated one from the Alexandria database"}, "values": {"magnetic_order": "antiferromagnetic", "kind_of_order_is_decided_in_this_method": true, "net_moment_μB_per_formula_unit": 0.0, "site_moments_μB": {"Ru": [0.49, -0.49], "O2": [0.12, -0.12]}, "list_of_orders": [{"order": "the ground state's order (spins opposed in all of the Ru–Ru pairs at 5.44 Å, all at 5.65 Å, none at 7.41 Å and all at 7.45 Å)", "energy_meV_per_magnetic_atom": -1.0}, {"order": "spins opposed in half of the Ru–Ru pairs at 5.44 Å, half at 5.65 Å, none at 7.41 Å and half at 7.45 Å", "energy_meV_per_magnetic_atom": -0.9}, {"order": "spins opposed in half of the Ru–Ru pairs at 5.44 Å, half at 5.65 Å, half at 7.41 Å and half at 7.45 Å", "energy_meV_per_magnetic_atom": -0.9}, {"order": "spins opposed in half of the Ru–Ru pairs at 5.44 Å, half at 5.65 Å, all at 7.41 Å and half at 7.45 Å", "energy_meV_per_magnetic_atom": -0.9}, {"order": "parallel spins", "energy_meV_per_magnetic_atom": 0}]}, "ground_state": {"method": "r²SCAN", "program": "dft", "energy_above_hull_meV_per_atom": 0}, "notes_on_the_results": {"notes": ["By their coarse meshes of k-points, the list's energies can be several meV off.", "Spins are opposed in all of the Ru–Ru pairs at 5.44 Å and in all at 5.65 Å. The spins form alternating (110) layers, 2.9 to 4.4 Å apart.", "This is the lowest state found from ten collinear starts. The list's distances and energies, per Ru, are from rougher runs with fewer k-points, on the structure relaxed from parallel spins. With the full k-points, and relaxed only where that promised a gain, this state lies 1.0 meV per Ru below parallel spins. Relaxing this order promised next to no gain, so its structure is the one to which the parallel start relaxed. The list leaves out further states, from −0.7 up.", "Without a U, the gap in r²SCAN of a compound with moments on an open d shell can be several times too narrow.", "The ground state leaves out spin–orbit coupling, which is strong on Ru, and can change or remove the moments, and with them the order and any gap."]}}